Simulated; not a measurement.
{"formula": "C", "crystal": "diamond", "space_group": "Fd-3m", "property": "how much a point defect lowers the lattice thermal conductivity", "of": {"defect": "Ca on C's site", "site": "8a (0.125, 0.125, 0.125)", "charge": 2, "unpaired_electrons": 2, "guest's_distance_from_that_site_in_r²SCAN_Å": 0.04, "masses_amu": {"Ca": 40.1, "C": 12.0}, "1e20_per_cm3_as_percent_of_the_atoms": 0.056}, "series": ["Defects on C's site in diamond, at a charge of +2, as scatterers of heat", "Ca on C's site in diamond, at each charge, as a scatterer of heat", "Ca on C's site in different crystals, at a charge of +2, as a scatterer of heat"], "method": {"programs": "VASP 6.6.1 for the forces, phono3py 4.13 for three-phonon scattering and the Boltzmann equation, FourPhonon 1.3 for four-phonon scattering, and our own scripts for the sum over the three lowest branches, isotope scattering (by Tamura's formula), relaxations, force constants and T-matrix", "steps": ["The defect's spin and starting structure were taken from a separate search of ours in VASP, among several structures.", "It was relaxed in r²SCAN in supercells of 64 and 216 sites, and from r²SCAN's structure in HSE06 and in PBEsol in 64, each at that method's own lattice constants, in a uniform background charge, with its spin held. Its distances and stretching constants are given for the large supercell in r²SCAN, and for the small one in the other two. ", "In each of those, force constants were calculated for the guest and its first neighbours, and for any far-moved or spin-bearing atoms and their neighbours, by moves of ±0.02 Å, with symmetry used for equivalent atoms. HSE06 and PBEsol take the change from the small supercell to the large one from r²SCAN. Further out, to about 7 Å, the change in the force constants comes from the defect's strain and the pure crystal's third-order constants.", "Each phonon's rate of scattering is the T-matrix's, which holds to all orders for one defect in an endless crystal (after Mingo and others, 2010). It's averaged over the defect's orientations, multiplied by the concentration, and added to the phonon's other rates. A rate that is given for a frequency is a weighted mean over the phonons within about 12% of it, each scaled to it as the fourth power (or within about 20% and as the square, for the pure crystal's). So near a sharp resonance it can be far from the rate at that very frequency. Mass and bonds interfere, so their separate parts don't add up to the whole. A resonance here is a frequency at which one scattering channel's phase shift rises through an odd multiple of π/2, where that channel scatters as strongly as it can. It may be sharp or very broad, and is counted only if the shift goes on by at least 0.1π before it falls back. The shifts are found with the crystal's spectrum smoothed over about 0.2% of its highest frequency, so a resonance that needs a sharper feature of that spectrum, such as a flat band's edge, isn't counted. In 200 tests on coarser grids of frequencies and wavevectors, 96% gave the same result within 3%. In the others the lowest resonance moved by up to 60%, or was found on only one grid.", "The pure crystal was relaxed in each method, at 0 K and with no thermal expansion. HSE06's was relaxed in r²SCAN with the hybrid's change in the forces and stress added, as found in a supercell of 64 atoms.", "Its harmonic force constants come from moving each atom by ±0.02 Å, in r²SCAN in a supercell of 216 atoms. HSE06's and PBEsol's are those, plus the method's own difference from r²SCAN in 64 atoms. Each supercell has one k-point, away from Γ, and a cutoff of 420 eV.", "Its third- and fourth-order constants were fitted to the forces in small, randomly shaken supercells, in r²SCAN and in PBEsol. HSE06 has no fit of its own. It takes r²SCAN's, with the third order multiplied by 1.06, the ratio of the two methods' cubic forces in one shaken supercell.", "The conductivity is the lattice's alone, with three-phonon, four-phonon and natural isotope scattering, and is a mean over directions unless one is named. Relaxation times were summed over a mesh of 29,791 wavevectors, except in the three lowest branches, which our own script summed over 6,000 distinct ones that crowd towards Γ. There the three- and four-phonon rates are interpolated, with the three-phonon ones near Γ calculated on meshes two and four times as fine. For longer waves than were calculated, both are taken to fall as the square of the frequency. What the full solution of the Boltzmann equation adds to the relaxation times' result was taken from a mesh of 9,261 wavevectors, and the tunnelling between branches was added."], "known_error": "This method missed our pass mark against measurements at 300 K. For 11 impurities that give few free carriers, r²SCAN's added thermal resistivity is typically off by a factor of 1.6, either way, where the mark was 1.5. The worst three are off by 2.5 to 3, and the conductivity itself typically by 22%. Of 21 pairs of their samples that differ clearly, 15 are in the right order. A twelfth impurity gave no result. It's much worse for dopants that give free carriers. For five in Si, 3C-SiC and GaN, the measured added resistivity is typically four times r²SCAN's, and can be far more, probably because the carriers' own scattering is left out. So these values aren't those of a crystal with that many free carriers. The change in the force constants is cut off beyond the nearest atoms, in every method alike. Against r²SCAN's own forces for a frozen sound wave, on ten dopants, that put the bonds' part of the scattering off by about 10% in the middle of the acoustic band, and by a typical factor of 1.5 (2.7 at worst) at the lowest frequencies tested, either way. Against published calculations of 12 defects, r²SCAN's added resistivity is within 40% for nine. For three shallow dopants it's about two to four times smaller than theirs, which we haven't explained."}, "results": {"r²SCAN": {"mean_conductivity_at_300_K_without_free_carriers_W_per_m_K": {"pure": 2250, "1e17 per cm³": 2220, "1e18 per cm³": 2060, "1e19 per cm³": 1360, "1e20 per cm³": 444, "1e21 per cm³": 110}, "defects_per_cm3_that_lower_it_by": {"a tenth": 1.2e+18, "half": 1.7e+19}, "with_1e20_defects_per_cm3": {"fall_at_300_K_percent": 80, "added_thermal_resistivity_at_300_K_m_K_per_kW": 1.8, "conductivity_at_300_K_with_part_of_the_scattering_W_per_m_K": {"the change of mass alone": 741, "the change of the bonds alone": 451}, "other_conductivities_W_per_m_K": {"at 200 K": {"pure": 4770, "with_defects": 600}, "at 400 K": {"pure": 1540, "with_defects": 406}, "at 600 K": {"pure": 964, "with_defects": 361}, "with boundaries that limit free paths to 20 nm, at 300 K": {"pure": 77.9, "with_defects": 59.3}, "with boundaries that limit free paths to 100 nm, at 300 K": {"pure": 314, "with_defects": 152}, "with boundaries that limit free paths to 1000 nm, at 300 K": {"pure": 1220, "with_defects": 280}}, "below_which_half_of_the_heat_is_carried_by_relaxation_times_at_300_K": {"frequency_THz": {"pure": 14}, "free_path_nm": {"pure": 500}}, "mean_scattering_rates_of_phonons_at_300_K_per_ns": {"4 THz": {"by_the_defects": 66, "by_their_mass_alone": 0.27, "by_their_bonds_alone": 6.0, "in_the_pure_crystal": 4.3}, "6 THz": {"by_the_defects": 160, "by_their_mass_alone": 1.7, "by_their_bonds_alone": 170, "in_the_pure_crystal": 8.7}, "8 THz": {"by_the_defects": 34, "by_their_mass_alone": 8.1, "by_their_bonds_alone": 530, "in_the_pure_crystal": 13}, "12 THz": {"by_the_defects": 74, "by_their_mass_alone": 160, "by_their_bonds_alone": 90, "in_the_pure_crystal": 19}, "16 THz": {"by_the_defects": 170, "by_their_mass_alone": 130, "by_their_bonds_alone": 170, "in_the_pure_crystal": 21}, "24 THz": {"by_the_defects": 150, "by_their_mass_alone": 70, "by_their_bonds_alone": 140, "in_the_pure_crystal": 40}}}, "lowest_resonance": {"frequency_THz": 4.5}, "the_guest's_neighbours": [{"to": "3 C", "distance_Å": 1.99, "stretching_constant_eV_per_Å2": 18.7}, {"to": "1 C", "distance_Å": 2.01, "stretching_constant_eV_per_Å2": 18.2}], "C's_neighbours_in_the_pure_crystal": [{"to": "4 C", "distance_Å": 1.54, "stretching_constant_eV_per_Å2": 13.8}], "principal_stiffnesses_against_moving_that_atom_alone_eV_per_Å2": {"Ca": [20.3, 20.4, 23.6], "C in the pure crystal": [46.2, 46.2, 46.2]}}, "HSE06": {"mean_conductivity_at_300_K_without_free_carriers_W_per_m_K": {"pure": 2510, "1e17 per cm³": 2480, "1e18 per cm³": 2270, "1e19 per cm³": 1490, "1e20 per cm³": 478, "1e21 per cm³": 116}, "defects_per_cm3_that_lower_it_by": {"a tenth": 1.1e+18, "half": 1.6e+19}, "with_1e20_defects_per_cm3": {"fall_at_300_K_percent": 81, "added_thermal_resistivity_at_300_K_m_K_per_kW": 1.7, "conductivity_at_300_K_with_part_of_the_scattering_W_per_m_K": {"the change of mass alone": 833, "the change of the bonds alone": 489}, "other_conductivities_W_per_m_K": {"at 200 K": {"pure": 5440, "with_defects": 641}, "at 400 K": {"pure": 1700, "with_defects": 438}, "at 600 K": {"pure": 1060, "with_defects": 392}, "with boundaries that limit free paths to 20 nm, at 300 K": {"pure": 79.3, "with_defects": 60.7}, "with boundaries that limit free paths to 100 nm, at 300 K": {"pure": 323, "with_defects": 158}, "with boundaries that limit free paths to 1000 nm, at 300 K": {"pure": 1300, "with_defects": 295}}, "below_which_half_of_the_heat_is_carried_by_relaxation_times_at_300_K": {"frequency_THz": {"pure": 14}, "free_path_nm": {"pure": 580}}, "mean_scattering_rates_of_phonons_at_300_K_per_ns": {"4 THz": {"by_the_defects": 170, "by_their_mass_alone": 0.25, "by_their_bonds_alone": 6.2, "in_the_pure_crystal": 3.3}, "6 THz": {"by_the_defects": 180, "by_their_mass_alone": 1.6, "by_their_bonds_alone": 260, "in_the_pure_crystal": 6.9}, "8 THz": {"by_the_defects": 32, "by_their_mass_alone": 7.5, "by_their_bonds_alone": 470, "in_the_pure_crystal": 11}, "12 THz": {"by_the_defects": 70, "by_their_mass_alone": 140, "by_their_bonds_alone": 83, "in_the_pure_crystal": 17}, "16 THz": {"by_the_defects": 170, "by_their_mass_alone": 130, "by_their_bonds_alone": 170, "in_the_pure_crystal": 19}, "24 THz": {"by_the_defects": 150, "by_their_mass_alone": 69, "by_their_bonds_alone": 140, "in_the_pure_crystal": 38}}}, "lowest_resonance": {"frequency_THz": 4.4}, "the_guest's_neighbours": [{"to": "1 C", "distance_Å": 1.94, "stretching_constant_eV_per_Å2": 20.2}, {"to": "2 C", "distance_Å": 1.97, "stretching_constant_eV_per_Å2": 19.0}, {"to": "1 C", "distance_Å": 2.05, "stretching_constant_eV_per_Å2": 16.9}], "C's_neighbours_in_the_pure_crystal": [{"to": "4 C", "distance_Å": 1.53, "stretching_constant_eV_per_Å2": 15.6}], "principal_stiffnesses_against_moving_that_atom_alone_eV_per_Å2": {"Ca": [20.2, 20.4, 24.4], "C in the pure crystal": [48.9, 48.9, 48.9]}}, "PBEsol": {"no_result": "Relaxed in PBEsol with one k-point, it left r²SCAN's structure, so it was relaxed again with 4 symmetric ones. Its force constants, which have one k-point, then leave a distortion unstable, along which it gains under 1 meV with the symmetric ones. This defect's state depends on the k-points, so that may be the single one's doing, or a real distortion that the symmetric ones hide. Either way, no harmonic scattering rates can be given."}}, "agreement": "At 300 K, 1e20 of these defects per cm³ lower the mean conductivity by 80% in r²SCAN and 81% in HSE06. So the methods agree closely on the added resistivity, whose largest value is 1.07 times the smallest. Beside that of the C that it replaces, the guest's mean stiffness is 54% lower in r²SCAN and 56% lower in HSE06. In r²SCAN and HSE06 the change of the bonds alone scatters more than that of mass. The lowest resonance is at 4.5 THz in r²SCAN and 4.4 THz in HSE06.", "structure": {"host": {"cell_in_Å": {"r²SCAN": {"a": 3.561}, "HSE06": {"a": 3.543}, "PBEsol": {"a": 3.555}}, "sites_in_r²SCAN": [["C", "8a", 0.125, 0.125, 0.125]], "origin_choice": 2, "starting_structure": "a measured one from the Crystallography Open Database"}, "the_guest's_place_in_r²SCAN_as_fractions_of_the_cell": [0.122, 0.117, 0.117], "nearby_atoms_in_r²SCAN_in_Å_from_the_guest_with_x_along_a_and_y_in_the_plane_of_a_and_b": [["Ca", 0.0, 0.0, 0.0], ["C", -1.16, -1.14, -1.14], ["C", 1.16, -1.11, 1.18], ["C", 1.16, 1.18, -1.11], ["C", -1.13, 1.17, 1.17], ["C", -0.01, -1.8, -1.8], ["C", -1.82, -1.8, 0.01], ["C", 1.83, 0.04, -1.79], ["C", -1.82, 0.01, -1.8], ["C", 1.83, -1.79, 0.04], ["C", 0.02, 1.85, -1.79], ["C", 0.02, -1.79, 1.85], ["C", -1.81, 0.04, 1.85], ["C", -1.81, 1.85, 0.04], ["C", 0.0, 1.85, 1.85], ["C", 1.83, 1.85, 0.02], ["C", 1.83, 0.02, 1.85]]}, "notes": {"on all the methods": ["These values are for this defect alone, spread at random, with no clusters or precipitates. The higher concentrations may be far more than the crystal can dissolve.", "A charged defect comes with free carriers or with other defects that balance its charge, and their own scattering is left out, as is any heat that carriers conduct. For a shallow dopant, the free carriers can scatter more than the dopant does.", "Scattering by the defect's spin, or by its hopping between equivalent distortions, is left out.", "Spin–orbit coupling is left out.", "In r²SCAN, the added resistivity at 1e20 per cm³ changes by 1% without the finest mesh of wavevectors, by relaxation times.", "The pure crystal's own force constants and scattering rates were calculated once beforehand, in 65 core-hours, which the runs below leave out.", "VASP prints its BRMIX warning once in a charged cell's first, rough run, since that starts from neutral atoms' density. That one is harmless."]}, "run_times": ["r²SCAN relaxation in VASP, 2 runs (64 to 216 atoms): 319 to 1,223 s each on 32 vCPUs (AMD EPYC, Intel Xeon).", "r²SCAN relaxation in VASP, 2 runs (64 atoms): 58 to 488 s each on 16 vCPUs (AMD EPYC, Intel Xeon).", "r²SCAN force constants in VASP (64 atoms): 2,134 s on 16 vCPUs (AMD EPYC).", "the change in the force constants, and the supercell's stability, 5 runs: 1 to 2 s each on 4 vCPUs (AMD EPYC).", "r²SCAN force constants in VASP, 11 runs (216 atoms): 557 to 1,666 s each on 32 vCPUs (AMD EPYC, Intel Xeon).", "the T-matrix, and the Boltzmann equation in phono3py, 2 runs: 327 to 334 s each on 16 vCPUs (Intel Xeon).", "the scattering's phase shifts, for any resonances, 2 runs: 91 to 93 s each on 16 vCPUs (AMD EPYC).", "HSE06 relaxation in VASP (64 atoms): 233 s on 16 vCPUs (AMD EPYC).", "HSE06 single point, with the orbitals' phases, in VASP (64 atoms): 180 s on 16 vCPUs (AMD EPYC).", "HSE06 force constants in VASP, 2 runs (64 atoms): 2,173 to 2,563 s each on 16 vCPUs (AMD EPYC).", "PBEsol relaxation in VASP, 3 runs (64 atoms): 35 to 297 s each on 16 vCPUs (AMD EPYC, Intel Xeon).", "PBEsol force constants in VASP, 2 runs (64 atoms): 1,048 to 1,070 s each on 16 vCPUs (AMD EPYC).", "PBEsol relaxation in VASP, 3 runs (64 atoms): 195 to 829 s each on 32 vCPUs (AMD EPYC)."]}